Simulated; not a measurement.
{"formula": "C10H8O6Zn", "space_group": "C2/c", "property": "relaxed structure and formation energy", "method": {"name": "r²SCAN+rVV10", "program": "dft", "known_error": "On molecular and organic crystals with hydrogen in our tests, none with a Hubbard U, it put 14 formation energies 0.1 eV per atom below their measured enthalpies, and made volumes 5% too small, on average. Its competing phases and elements may have used one too. Put on one zero, their energies agreed within 0.13 meV per atom in nine of ten, but about one magnetic run in fifty ended in another state."}, "notes": ["The hull is built from a list of measured and predicted phases of these elements, in the same method. Most of those were relaxed by a learned potential and then loosely by DFT, which in a few left the potential's cell as it was.", "The formation energy leaves out zero-point energy, which matters with so much hydrogen.", "An organic compound can lie far above the hull and still keep, since its bonds change only over high barriers.", "The groups are judged by their atoms' distances, and leave out bonds to metals.", "A label such as H1 counts that element's sites, in the structure's order.", "The formation energy is relative to hcp Zn, H₂ molecules, graphite and O₂ molecules.", "Our list of phases has no other structure of this formula, so none was compared.", "The gap in r²SCAN+rVV10 is typically 20 to 30% too narrow, by our tests."], "structure": {"cell": {"a": 16.44, "b": 8.464, "c": 7.261, "beta": 97.66}, "sites": [["Zn", "4e", 0, 0.0859, 0.25], ["H", "8f", 0.0524, 0.3965, 0.018], ["H", "8f", 0.1393, 0.5078, 0.122], ["H", "8f", 0.1533, 0.3256, 0.0046], ["H", "8f", 0.24, 0.0989, 0.7852], ["C", "8f", 0.0965, 0.128, 0.5945], ["C", "8f", 0.1145, 0.3898, 0.0905], ["C", "8f", 0.1741, 0.1936, 0.5405], ["C", "8f", 0.178, 0.2791, 0.3752], ["C", "8f", 0.2461, 0.1662, 0.6613], ["O", "8f", 0.0278, 0.1641, 0.5037], ["O", "8f", 0.1024, 0.0375, 0.7337], ["O", "8f", 0.1077, 0.3055, 0.2583]], "relaxed_in": "r²SCAN+rVV10", "before_relaxation": {"source": "a measured one from the Crystallography Open Database", "space_group": "C2/c", "cell": {"a": 16.594, "b": 8.444, "c": 7.484, "beta": 97.65}, "sites": [["Zn", "4e", 0, 0.0777, 0.25], ["H", "8f", 0.0655, 0.389, 0.0186], ["H", "8f", 0.1398, 0.4887, 0.1205], ["H", "8f", 0.1565, 0.3243, 0.0255], ["H", "8f", 0.2401, 0.1152, 0.7672], ["C", "8f", 0.0961, 0.1308, 0.5879], ["C", "8f", 0.1188, 0.3818, 0.0923], ["C", "8f", 0.1743, 0.1943, 0.5358], ["C", "8f", 0.1801, 0.2758, 0.3751], ["C", "8f", 0.2443, 0.1702, 0.658], ["O", "8f", 0.0289, 0.1624, 0.4931], ["O", "8f", 0.1006, 0.048, 0.7284], ["O", "8f", 0.1109, 0.2995, 0.256]]}}, "values": {"formation_energy_eV_per_atom": -0.508, "energy_above_hull_meV_per_atom": 234, "cohesive_energy_eV_per_atom": 5.09, "band_gap_eV": 2.61, "gap_is_direct": false, "least_direct_gap_eV": 2.63, "density_g_per_cm3": 1.92, "volume_Å3_per_atom": 10.01, "magnetic_order": "none", "covalent_groups_of_non_metals_per_formula_unit": {"C10H8O6": 1}, "dimensions_of_bonding": 3, "is_polar": false, "nearest_neighbours_Å": {"H–C": 1.08, "C–O": 1.26, "C–C": 1.39, "Zn–O": 1.95}, "neighbours": {"Zn": "6 O (2 at 1.95, 2 at 2.00 and 2 at 2.56 Å) [2 more O at 2.85 Å]", "H1, H2, H3 and H4": "1 C at 1.08 to 1.09 Å", "C1": "2 O at 1.26 and 1.27 Å (122° apart) and 1 C at 1.49 Å", "C2": "3 H (1 at 1.08 and 2 at 1.09 Å) and 1 O at 1.43 Å", "C3": "3 C (1 at 1.40, 1 at 1.41 and 1 at 1.49 Å)", "C4": "1 O at 1.36 Å and 2 C at 1.39 and 1.41 Å", "C5": "1 H at 1.08 Å and 2 C at 1.39 and 1.40 Å (C–C–C 122°)", "O1 and O2": "1 C at 1.26 to 1.27 Å and 1 Zn at 1.95 to 2.00 Å (C–O–Zn 113 to 119°)", "O3": "2 C at 1.36 and 1.43 Å (117° apart) and 1 Zn at 2.56 Å"}, "shortest_distances_of_other_pairs_Å": {"Zn–C": 2.75, "Zn–Zn": 3.91}, "lowest_mixture_of_other_formulas": [{"formula": "H2O", "space_group": "R-3", "share_of_atoms": 0.42, "formation_energy_eV_per_atom": -1.067, "structure_is_from": "the Materials Project"}, {"formula": "C", "share_of_atoms": 0.38}, {"formula": "Zn7(CO3)2(OH)10", "space_group": "C2/c", "share_of_atoms": 0.14, "formation_energy_eV_per_atom": -1.403, "structure_is_from": "the Materials Project"}, {"formula": "ZnCO3", "space_group": "R-3c", "share_of_atoms": 0.06, "formation_energy_eV_per_atom": -1.623, "structure_is_from": "the Materials Project"}], "energy_above_that_mixture_meV_per_atom": 234}, "measured": ["Measured at 153 K: a = 16.594 Å, b = 8.444 Å, c = 7.484 Å and β = 97.65° (Acta Crystallographica C, 2011; COD 2017959). The relaxed volume is 3.6% smaller. In the measured cell, the relaxed fractional coordinates put every atom but H within 0.10 Å of its measured place, and every H within 0.23 Å. A measured place of H is often rough, above all where it was found with X-rays, which hardly see H and put it too near the atom that it is bonded to."], "notes_on_the_results": {"notes": ["DFT reaches this structure both by itself and after a learned potential has taken the relaxation's first steps. No distortion of lower symmetry was looked for, except any that an order of spins or orbitals brings, so the crystal may be unstable against one.", "No moments survive from a start with parallel spins.", "The band gap is indirect, from a point near k = (0.5, 0, −0.3) to the zone-boundary point k = (0.5, 0.5, −0.5). The least direct gap lies at the zone-boundary point k = (0.5, 0.5, −0.5). Here k is in the reciprocal axes of the conventional cell."]}, "run_times": {"relaxation_and_ground_state": ["The learned potential PET-MAD, first guess at the structure, which DFT may not use (50 atoms): 35 s on 4 vCPUs (AMD EPYC).", "r²SCAN+rVV10 single point, 3 runs (50 atoms): from 12 s (24 k-points, spin-polarised) to 18 s (80 k-points) on 16 vCPUs (AMD EPYC), summing to 45 s.", "r²SCAN+rVV10 relaxation, 3 runs (50 atoms): from 20 s (15 k-points, 8 steps) to 33 s (24 k-points, 12 steps) on 16 vCPUs (AMD EPYC), summing to 83 s.", "r²SCAN+rVV10 single point with band energies, 2 runs (50 atoms, 24 k-points): 19 s (bands at 31 k-points) and 22 s (bands at 66 k-points) on 16 vCPUs (AMD EPYC).", "Together these used 47 vCPU-minutes."]}}